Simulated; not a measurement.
{"formula": "SrLaInO4", "space_group": "Pca2_1", "property": "point defect", "of": {"defect": "Y on Sr's site"}, "method": {"name": "r²SCAN supercell at one k-point, searched from several starting structures in PBEsol, corrected for its size, and set against HSE06's band edges", "program": "VASP 6.6.1, with our DFT code for the band edges and the permittivity, and pydefect 0.10.1 for the correction"}, "notes": ["Charges from +1 to −1 were calculated, in a supercell of 112 atoms whose images lie 11.9 Å apart. There, at one mean-value k-point, away from Γ, VASP relaxed eleven defect structures with PBEsol, and then, with r²SCAN, the best at each charge that the defect held. A relaxation stops, often at its first step in the second functional, once it is predicted to gain under 4 meV more in the first or 8 meV in the second, and that gain is counted. One that runs out of steps may have up to 50 meV left. The size correction (after Kumagai and Oba) uses a static permittivity of 17.6 to 17.9 by axis.", "This Y has its usual valence at a charge of +1, so at −1 the last electrons may be trapped on the host's atoms beside it. Only the nearest neighbours are listed, so longer bonds may be left out. Where Y has a partly filled d shell, its levels are less sure, since r²SCAN misplaces such a shell. HSE06 often makes so wide a gap too narrow, by a few tenths of an eV or, in the widest, by over 2 eV, so levels may lie further from one edge or both than is given, and one just inside the true gap may be missed. The edges' error also passes into the formation energies of charged states, and of those with a shallow or localised carrier.", "The remaining notes are on the crystal's structure and ground state.", "The gap in r²SCAN is typically 20 to 30% too narrow, by our tests."], "caution": "Some of these results are doubtful; see the notes after them.", "values": {"host_band_gap_eV": 4.31, "stable_charges": [1, -1], "transition_levels": [{"charges": "+1/-1", "above_valence_band_eV": 4.1, "below_conduction_band_eV": 0.21}], "formation_energy_with_fermi_level_at_valence_band_top_eV": {"+1": -2.27, "-1": 5.94}, "formation_energy_with_fermi_level_in_mid_gap_eV": -0.11, "growth_for_these_energies": {"favours_the_defect": "most", "chemical_potentials_from_elements_at_0_K_eV": {"Y": -4.84, "Sr": -2.7}, "in_equilibrium_with": ["the phases into which the crystal would decompose, in its place", "elemental In", "solid SrO from the Materials Project", "solid SrIn₂O₄ from the Materials Project", "solid SrY₂O₄ from the Materials Project"]}}, "structure": {"cell": {"a": 12.557, "b": 5.945, "c": 5.86}, "sites": [["Sr", "4a", 0.1477, 0.2067, 0], ["La", "4a", 0.146, 0.6932, 0.4808], ["In", "4a", 0.0005, 0.2461, 0.4895], ["O", "4a", 0.0281, 0.46, 0.7804], ["O", "4a", 0.0324, 0.9511, 0.69], ["O", "4a", 0.1696, 0.3008, 0.4138], ["O", "4a", 0.1744, 0.7756, 0.0823]], "relaxed_in": "r²SCAN", "starting_structure": "a calculated one from the Materials Project"}, "ground_state": {"method": "r²SCAN", "program": "our DFT code", "energy_above_hull_meV_per_atom": 35, "magnetic_order": "none"}, "notes_on_the_results": {"notes": ["Aligned by the mean electrostatic potential, HSE06's valence-band top lies 0.64 eV below r²SCAN's, and its conduction-band bottom 0.17 eV above r²SCAN's, whose gap is 3.50 eV with the supercell's settings. Unless it is said below, a deep level stays put while those edges move, so its depth changes by that edge's shift.", "The level (+1/−1) takes more than one electron at once (negative U), and there the charge 0 lies 0.15 eV higher with its electron self-trapped (and its self-interaction taken out).", "At a charge of +1, it has 6 O at 2.23 to 2.57 Å, where Sr had 6 O at 2.41 to 2.78 Å. At a charge of −1, it has 6 O at 2.21 to 2.46 Å, where Sr had 6 O at 2.41 to 2.78 Å, and one O atom has moved 1.3 Å off its site.", "These energies put the crystal 35 meV per atom above its competing phases of other formulas, so it is taken as level with them, which narrows the chemical potentials' range or fixes them.", "At a charge of −1 the extra electrons spread widely from each of the search's usual starting structures that settled in PBEsol, whose conduction band lies too low. So four distorted starting structures were relaxed again at a k-point where that band lies 0.65 eV higher. The lowest structure that kept those electrons localised was relaxed in r²SCAN at the usual k-point, and kept them there too.", "These further numbers aren't settled. The distortion that traps the electron costs 1.51 eV, so that its light would peak at 2.74 eV.", "With the Fermi level at the valence-band top, the formation energy is 1.98 eV at a charge of 0. By these runs that charge is never stable.", "O₂ is taken as no richer than at 1000 K and 1 bar, and all else is at 0 K. With the Fermi level less than 2.27 eV above the valence-band top its energy is below zero, so it would form until it had pushed the Fermi level back."], "on_the_method": {"known_error": "Twenty donors' levels were 0.15 eV from measured ones on average, but the seven deeper than 0.1 eV were 0.4 off and the worst 1.4; formation energies were 0.5 eV off for Schottky and Frenkel pairs, nearly all in halides, and a like calculation of neutral oxygen vacancies was 0.8 eV off."}}, "run_times": {"this_property": ["Our DFT code, r²SCAN single point (28 atoms, 24 k-points): 27 s on 4 vCPUs (Intel Xeon 6975P-C).", "Our DFT code, HSE06 single point with band energies (28 atoms, 18 k-points, bands at 1 k-point): 2.5 min on 16 vCPUs (AMD EPYC).", "Our DFT code, r²SCAN single point with band energies (28 atoms, 75 k-points, bands at 4 k-points): 16 s on 4 vCPUs (AMD EPYC 9R05).", "Our DFT code, r²SCAN DFPT Γ-point phonons, permittivity and Born charges with their ground state (28 atoms, 24 k-points, further k-points of its own for the field's response): 7.1 min on 4 vCPUs (Intel Xeon 6975P-C).", "pydefect, finite-size charge corrections, 18 runs: 2 to 7 s each on 4 vCPUs, summing to 53 s.", "Its runs, timed or not, include those on the perfect crystal, and any on an element, but not those behind its hull of competing phases."]}}